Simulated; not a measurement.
{"film": "ScSi", "face": "ScSi(010)", "precursor": "Sc(N(CH3)2)3", "co_reactants": ["SiH4", "H2"], "about": "A calculated cycle of thermal atomic layer deposition (ALD), in growth on one face of the film itself, so it says nothing of nucleation on another material. Its values are calculated, and use a measurement only where they say so. The precursor and the process may never have been tried, and volatility wasn't calculated. * marks an adsorbed species, (g) a gas and (s) a solid. Formulas show which atoms are joined, and no multiple bonds.", "caveat": "In rev-vdW-DF2's tests of this slab with Cl, CO and an adatom, a finer k-mesh than the energies' moved an energy of adsorption by up to 0.01 eV (0.6%), a wider cell (where the site was the same) by 0.007 eV (0.3%), and more held layers by 0.02 eV (1.1%), where the percentages are of those energies' mean size. Its low work function can bring the program's warning of density in the vacuum, but 7.5 Å more vacuum moved the energies of HN(CH₃)₂, CH₃ and Br by at most 0.001 eV (0.1% of their binding).", "series": ["Thermal ALD on ScSi(010) with SiH4 and then H2, in which the metal's precursor changes", "Thermal ALD on ScSi(010) from Sc(N(CH3)2)3, in which the co-reactant changes", "Thermal ALD from Sc(N(CH3)2)3 and SiH4 and then H2, in which the film or its face changes"], "conditions": "Sc(N(CH3)2)3 at 10 Pa for 2 s, then SiH4 at 100 Pa for 10 s, then H2 at 100 Pa for 10 s, each followed by 5 s in vacuum. Single Sc(N(CH3)2)3 units are in equilibrium with larger molecules, which are taken to land as such units with no barrier.", "method": {"slab": "The slab was cut from the crystal at rev-vdW-DF2's lattice (a = 3.975, b = 9.870, c = 3.658 Å), and is 7.6 Å thick, with its lowest 50% of atoms held and Sc and Si outermost. In rev-vdW-DF2 it had the lowest surface energy of 26 endings of 9 low-index faces that aren't polar, each in its smallest cell, at chemical potentials midway between those of the film's equilibria with its two neighbouring solids.", "dft": "Plane-wave PAW DFT in our DFT code. Each adsorbed fragment and each step was calculated alone on a slab about 11 to 14 Å wide. Learned potentials proposed poses and paths, and rev-vdW-DF2 gave the structures and the adsorbates' harmonic vibrations. r²SCAN+rVV10, optB88-vdW and RPBE are single points on those. optB88-vdW is close kin to rev-vdW-DF2, so their agreement shows little. RPBE has no dispersion, and can leave a molecule unbound on those structures, which acts as a false barrier to its landing, so its kinetics means little for bulky precursors.", "network": "The steps were listed by rule: the loss of each ligand, the scissions of small fragments, chosen transfers of H and of ligands, and the ways to volatile products. A step outside that list may be faster. A metal complex or silane that any of our cycles doses is taken only in the pose in which it lands, even where a step makes it on the face. Some have a form that is lower by 0.2 to about 2 eV, so such a step can be far too slow. A larger ligand breaks down only by the one or two routes that a rough search with the learned potential PET-MAD found easiest, and takes H in one order. That choice matters: for one Ru precursor, adding other cycles' carbon fragments cut the growth 7 to 600 times, and the precursor's own deposition thousands of times.", "rates": "Harmonic transition-state theory, on the adsorbates' own modes less a saddle's lowest, with those under 50 cm⁻¹ raised to that, and ideal gases with their full entropy. There's no tunnelling, and equivalent paths count once. Diffusion and a molecule's landing in its adsorbed state are assumed to have no barrier. An atom joins or leaves a solid, with no barrier, as a bare adatom. On a flat face a lone one usually lies well above the solid, so the last ligand may leave more easily at a real step or island. A metal atom can also do so with one of the face's O, as at a kink, and in a further run with one halogen. Either can give etching, which may or may not be real. Where DFT's layers of a compound film's own elements, or of Al or Zn, gather into islands, atoms also pass straight between those and the solids, which can speed etching as well as growth, though a step's values are a lone adatom's. Other atoms first have to leave theirs.", "simulation": "Our own mean-field rate equations, with 15 sites a nm² and nothing fitted to measurements, ran from the clean face for up to 100 cycles. Residues can go on building up for thousands, so even a growth that isn't marked as still changing may later fall, or stop. By-products never return, one with a metal, Si or B but no C or H leaves no faster than its vapour pressure in that functional allows (where it isn't also a reactant, and the calculated solids and 100 Pa of O2 can make it up; RPBE's is often many powers of ten above the others', and can give false etching), and the face keeps its structure. In a cycle, residues stay on top and block the face, and a solid that their chemical potentials favour is only noted. The precursor was also run by itself, on the steps that all its cycles on this face share, and once more with its metal's carbides, nitrides, oxides and phosphides free to grow and one atomic layer of the film within reach. Any carbon of its own can also become graphite, with no barrier, in a third such run, and in no other. In those three its own O, and its N except on a nitride, are crowded as its other fragments are. No other solid has a surface of its own, so the model can miss the growth of an oxide that ends a real window. The cycles ended sooner only where they repeated exactly, or were very slow to integrate. Any others are marked as still changing if their deposit varied by over 5% plus 0.005 atoms a nm² in the last 30, unless they swing. A swing's mean can depend on the time steps. The metal and each calculated compound of the film's two elements can grow, with no barrier to nucleation or to mixing, though a bare metal atom reaches a compound only through its pure solid, and one atomic layer of the earlier film can react in each cycle, or in the whole of a reactant's run by itself. Many windows rest on that depth. Si or B that nothing takes up stays adsorbed, so its dose limits itself by assumption. Bare foreign adatoms that are under 1e-20 a site name no solid, unless the face also holds islands of them, or bare carbon chains.", "crowding": "A fragment's binding weakens as in DFT's layers of it, or of one with the same two or more atoms other than H, and steeply beyond the densest, which a small cell can make too sharp for a large ligand. Any other, and NH3, is raised by the layer's spreading pressure times its van der Waals footprint, and if it's volatile by at most its binding. Any attraction in DFT's layers is left out, unless single atoms gather into islands. A gas with a calculated vapour pressure counts as volatile above 1e-4 Pa, a sharp switch that can itself start or stop the growth. Only this cycle's own layers lend their curves, so another cycle on this face may crowd the same fragment differently. A molecule that may lie on top of the layer takes almost no room, so one that evaporates slowly can pile up past a layer. A metal complex's saddle is raised as its reactants are, and any other by the mean of its two sides. There are no hydrogen bonds between unlike species, so NH3 and H2O are hindered too much. In 5678 of our rev-vdW-DF2 calculations of a fragment or a saddle in a layer of another, made after this rule was chosen, the mean rise was 0.52 eV, and 0.80 eV by this rule, whose mean error was 0.50 eV (77% of the rises' mean size). 40% of those layers were of O, CO, Cl or F, and 75% on pure metals. A full layer can jam, since a step's products need their whole size in it, which can give a false lack of growth. Growth can be very sensitive to those sizes: making one residue 7% smaller cut one cycle's a hundredfold, and giving fragments that differ only in H their own sizes, in place of one, moved some onsets by over 200 K, in several functionals alike. The model also assumes that H crowds only H, that bare metal atoms crowd only each other, that a co-reactant's own O, N, halogen, Si, B, Al or Zn species crowd only each other (but for O beside a halide or oxide precursor), and that all the rest crowd each other. In DFT's layers those groups do crowd each other. The assumption stands in for a real layer's defects and for reactions on top of it, so the groups' amounts can add up to more than a real face holds. One further run has a single group. Where a layer was calculated in two cells, and its lone fragment binds more strongly in the wider one than in the narrower, that gain is left out, as is any smaller repulsion."}, "checks_against_measurements": ["This model missed our pass mark against published processes (70% of each outcome right, and temperatures within 50 K, better than guessing their median and 75% in order). So did an earlier version, whose cases guided its changes. It ran at its own doses, on flat faces, and is fitted to no case, but wasn't built blind to any. Growth counted, self-limited or not, at any temperature that the paper tried, unless one foreign solid stayed favoured. The figures are rev-vdW-DF2's. Its new cases are too few for a pass. Of 6 processes that grew the metal, it grew it in 3, but all of those are just old cases with one more dose. In 6 that grew an oxide or a nitride, it grew no metal, but nothing else either. For 7 precursors, its temperatures of decomposition were a mean 219 K from the published ones (42% of the absolute temperature; +162 K with its sign), or 120 K (23%; +40 K) if their carbon can become graphite, against 85 K for guessing their median. Many of the published ones are only upper bounds, and one is disputed. On the old cases, which are no test of the changes, it grew the metal in 19 of the 24 that did (RPBE in 4, and rev-vdW-DF2 in 2 if every adsorbate crowds every other), and wrongly in 3 of the 11 that didn't. It was off by 78 K (16%; +58 K) in 18 lowest reported temperatures of growth, against 47 K for guessing, and by 267 K (50%; +255 K) in 8 of decomposition, or 126 K (24%; +37 K) with graphite, against 86 K. Temperatures outside 50 to 650 °C count as those ends, and without graphite 9 of the 15 precursors didn't decompose below 650 °C. Most of the processes that grew the metal burn the ligands of Ru, Rh or Ir, and none confirms the model's growth from a chloride, or of a silicide or an aluminide.", "The model also missed our pass mark on published processes for Co, Cu, Ni, Pt, W and four nitrides, with no silicide or aluminide among them. They were listed beforehand, but the model was then changed after runs on closely related cycles, and a few weren't calculated. In rev-vdW-DF2 it grew the metal in 13 of 15 that did (7 if every adsorbate crowds every other, and 4 in RPBE), though two of those were only a Cu precursor's own decomposition. The count stayed at 13 until more of nitrogen's steps were added, which made it 14, but that came after these results had been seen, so the gain is no test. It grew the metal in just 2 of 12 more that had been set aside as poorer tests. It grew a conducting nitride in 2 of 10 that did, and only from 450 °C. Of 28 that gave an oxide, another nitride or nothing, it wrongly grew the conductor in 11 (4 with that crowding), and nothing in 14. With O₂ or O₃ as the only co-reactant, all 12 processes of Co, Cu, Ni and W really gave oxides, but it gave the metal in 7. It was off by a mean 122 K (23% of the absolute temperature; +89 K with its sign) in 11 lowest reported temperatures of growth, most of all on the nitrides, against 79 K for guessing their median. In 11 temperatures of decomposition, many only bounds and none on Cu or Ni, it was off by 264 K (51%; +264 K), or 135 K (26%; +84 K) with graphite, against 66 K. Those figures count as 650 °C the 2 that didn't grow below that, and the 7 that didn't decompose (1 with graphite).", "Against the tabulated enthalpies of 26 whole reactions of 12 precursors (halides, carbonyls and RuO₄), for each molecule of precursor, the mean absolute error was 1.57 eV (47% of the mean size) in rev-vdW-DF2, 1.59 (47%) in r²SCAN+rVV10, 1.94 (57%) in optB88-vdW and 1.76 (52%) in RPBE. Every one was too far uphill in every method, so the methods' spread doesn't show this error. VASP repeated three of them in all but RPBE, and was a further 0.05 to 0.36 eV uphill (2% to 13% of the error). In rev-vdW-DF2, 93 differences between them of over 0.3 eV (5.1 on average) were 15% off, and 95% had the right sign. So rev-vdW-DF2 missed our pass mark (0.5 eV and 15%). For 3 that burn two precursors' ligands, the mean absolute error was 5.53 eV (8.9% of the mean size) in rev-vdW-DF2, 4.46 (7.1%) in r²SCAN+rVV10, 5.67 (9.1%) in optB88-vdW and 4.88 (7.8%) in RPBE. So rev-vdW-DF2 missed our pass mark (the same).", "Against 15 barriers of small molecules on Ru, Rh, Ir and NiAl, derived from measurements (three are those of functionals that match molecular beams, one of them RPBE), the mean absolute error was 0.41 eV (46% of the mean size) in rev-vdW-DF2, 0.50 (55%) in r²SCAN+rVV10, 0.35 (39%) in optB88-vdW and 0.16 (18%) in RPBE. On average rev-vdW-DF2 put the 7 from the gas 0.56 eV (77%) too low, the 5 splittings on the surface 0.29 eV (31%) too low and the 3 recombinations 0.28 eV (22%) too high. In rev-vdW-DF2, 29 differences between them of over 0.2 eV (0.87 on average) were 58% off, and 86% had the right sign. So rev-vdW-DF2 missed our pass mark (0.2 eV and 25%, with differences under 50% off and 85% right in sign). RPBE met it. Trends between faces are barely tested. No measured case had a halogen, a precursor or a large ligand, or was on Mo or a silicide.", "Against 9 binding energies of H, O and small molecules on Ru, Rh and Ir, derived from measurements, the mean absolute error was 0.33 eV (29% of the mean size) in rev-vdW-DF2, 0.49 (43%) in r²SCAN+rVV10, 0.33 (29%) in optB88-vdW and 0.29 (25%) in RPBE. In rev-vdW-DF2, all of them were too strong. RPBE's error is mostly that of NH₃ and two alkanes, which it binds too weakly or not at all. In rev-vdW-DF2, 7 differences between them of over 0.2 eV (0.61 on average) were 25% off, and 100% had the right sign. So rev-vdW-DF2 missed our pass mark (0.2 eV and 25%, with differences under 50% off and 85% right in sign). Trends between faces are barely tested. No measured case had a halogen, a precursor or a large ligand, or was on Mo or a compound."], "this_network": {"fragments": 57, "steps": {"with a saddle": 87, "with no saddle on their lowest proposed path": 3, "with an estimated top": 1}, "layers": 16}, "how_steps_are_given": "Each functional's list is the reaction energy and the barrier (electronic, in eV), and log10 of the rate constant per second at 200, 300 and 400 °C. All are for the bare face, and count from reactants that lie apart, so crowding changes them. A rate is the constant times each reactant's coverage, and a landing's is for one site at its dose's pressure. The bonds and the prefactor are rev-vdW-DF2's, and the prefactor goes with the electronic barrier at 300 °C. The lists of fastest steps rank only scissions, chosen transfers and desorption, and not additions or most other reverse steps, which may be faster.", "cycle": {"simulation": "rev-vdW-DF2's at 400 °C", "outcome": "self-limited growth, with solid SiC favoured", "its last cycle's balance for each Sc atom, to two figures, without traces but with side reactions, which an endless supply of gas can make huge": "0.21 [Sc(N(CH3)2)3]2(g) + 0.58 Sc(N(CH3)2)3(g) + SiH4(g) → ScSi(s) + 1.2 CH3NCH2(g) + 0.093 C2H4(g) + 0.9 C2H2(g) + 1.4 HCN(g) + 5.8 H2(g) + 0.2 N2(g) + 0.24 CH4(g)", "route": "One closed route along that cycle's net flows, for one unit of ScSi. Others run beside it, so its net reaction needn't be the balance. On balance this route takes up no H2.", "net": {"reaction": "1/2 [Sc(N(CH3)2)3]2(g) + SiH4(g) → ScSi(s) + CH3NCH2(g) + C2H2(g) + 2 HCN(g) + 13/2 H2(g)", "electronic energy, and free energy at 200, 300 and 400 °C with each gas at 1 bar, in eV": {"rev-vdW-DF2": [8.53, 1.49, 0.28, -0.93], "r²SCAN+rVV10": [9.4, 2.36, 1.16, -0.06], "optB88-vdW": [8.6, 1.56, 0.36, -0.86], "RPBE": [7.43, 0.38, -0.82, -2.04]}, "agreement": "The functionals disagree on the sign at 300 °C, where they differ by up to 1.98 eV, or 302% of its mean size.", "by_other_methods": {"about": "Enthalpy at 298 K, partly from measurement. The gases and the solid's free atoms are in each method, in Gaussians, with rev-vdW-DF2's vibrations. The atoms condense by their elements' measured enthalpies of sublimation (CRC Handbook, 2000), and a compound forms from its elements in rev-vdW-DF2. It has no spin–orbit coupling, whose lowering of a heavy atom would put deposition further downhill. No rate or simulation uses it. Against the tabulated enthalpies of 12 reductions of gaseous halides and oxides by H₂, the mean absolute error was 0.46 eV (20% of the mean size) in ωB97M-V, 0.55 (23%) in ωB97M(2) and 0.35 (15%) in CCSD(T). So ωB97M-V missed our pass mark (0.5 eV and 15%). On the 26 reactions by which the slabs' methods were checked, the mean absolute error was 0.72 eV (21% of the mean size) in ωB97M-V, 0.85 (25%) in ωB97M(2) and 0.32 (9.4%) in CCSD(T). On the 3 that burn ligands, the mean absolute error was 1.68 eV (2.7% of the mean size) in ωB97M-V, 1.68 (2.7%) in ωB97M(2) and 0.32 (2.1%) in CCSD(T) (on the 1 that gave a value). No scored case had Rh or Ir.", "enthalpy_at_25_°C_eV": {"ωB97M-V": 7.18, "ωB97M(2)": 7.05}}}, "doses": [{"dose": "Sc(N(CH3)2)3", "sum": "1/2 [Sc(N(CH3)2)3]2(g) → Sc(CH3NCH2)(N(CH3)2)* + CH3NCH2(g) + H2(g)", "steps": [{"step": "[Sc(N(CH3)2)3]2(g) → 2 Sc(N(CH3)2)3*", "times": "1/2", "rev-vdW-DF2": [-5.22, 0.0, 3.6, 3.6, 3.6], "r²SCAN+rVV10": [-5.5, 0.0, 3.6, 3.6, 3.6], "optB88-vdW": [-5.48, 0.0, 3.6, 3.6, 3.6], "RPBE": [-1.98, 0.0, 3.5, 2.1, 0.3]}, {"step": "Sc(N(CH3)2)3* → Sc(CH3NCH2)(N(CH3)2)2* + H*", "rev-vdW-DF2": [-0.55, 0.78, 5.7, 6.9, 7.7], "r²SCAN+rVV10": [-0.61, 0.82, 5.4, 6.6, 7.5], "optB88-vdW": [-0.59, 0.79, 5.7, 6.9, 7.7], "RPBE": [-0.46, 0.88, 4.7, 6.1, 7.0], "bonds_at_the_saddle": "C–H 1.60 Å", "log10_prefactor": 13.8}, {"step": "Sc(CH3NCH2)(N(CH3)2)2* → Sc(N(CH3)2)2* + CH3NCH2*", "note": "In DFT further bonds parted beyond its top.", "rev-vdW-DF2": [1.58, 1.84, -4.8, -1.5, 0.8], "r²SCAN+rVV10": [1.68, 1.94, -5.8, -2.3, 0.1], "optB88-vdW": [1.65, 1.86, -5.0, -1.6, 0.7], "RPBE": [1.34, 1.61, -2.3, 0.6, 2.6], "bonds_at_the_saddle": "Sc–C 3.20 Å", "log10_prefactor": 14.7}, {"step": "Sc(N(CH3)2)2* → Sc(CH3NCH2)(N(CH3)2)* + H*", "rev-vdW-DF2": [-0.44, 0.54, 8.7, 9.4, 10.0], "r²SCAN+rVV10": [-0.5, 0.67, 7.3, 8.3, 9.0], "optB88-vdW": [-0.49, 0.55, 8.6, 9.3, 9.9], "RPBE": [-0.41, 0.64, 7.6, 8.6, 9.2], "bonds_at_the_saddle": "C–H 1.59 Å", "log10_prefactor": 14.2}, {"step": "CH3NCH2* → CH3NCH2(g)", "rev-vdW-DF2": [1.74, 1.74, -1.5, 1.6, 3.9], "r²SCAN+rVV10": [1.85, 1.85, -2.7, 0.7, 3.0], "optB88-vdW": [1.81, 1.81, -2.3, 1.0, 3.3], "RPBE": [1.07, 1.07, 5.5, 7.5, 8.8], "log10_prefactor": 16.9}, {"step": "2 H* → H2*", "rev-vdW-DF2": [0.55, 1.13, 2.1, 4.2, 5.7], "r²SCAN+rVV10": [0.62, 1.21, 1.3, 3.5, 5.1], "optB88-vdW": [0.6, 1.19, 1.5, 3.7, 5.2], "RPBE": [0.55, 1.19, 1.5, 3.7, 5.2], "bonds_at_the_saddle": "H–H 1.36 Å", "log10_prefactor": 14.1}, {"step": "H2* → H2(g)", "rev-vdW-DF2": [0.22, 0.22, 11.9, 12.1, 12.3], "r²SCAN+rVV10": [0.24, 0.24, 11.7, 11.9, 12.1], "optB88-vdW": [0.22, 0.22, 11.8, 12.1, 12.2], "RPBE": [0.05, 0.05, 13.0, 13.1, 13.1], "log10_prefactor": 14.0}]}, {"dose": "SiH4", "sum": "SiH4(g) → 2 H2(g) + Si*", "steps": [{"step": "SiH4(g) → SiH4*", "rev-vdW-DF2": [-1.08, 0.0, 5.2, 5.1, 5.1], "r²SCAN+rVV10": [-1.17, 0.0, 5.2, 5.1, 5.1], "optB88-vdW": [-1.11, 0.0, 5.2, 5.1, 5.1], "RPBE": [-0.63, 0.0, 5.2, 5.1, 5.1]}, {"step": "SiH4* → SiH3* + H*", "rev-vdW-DF2": [-0.27, 0.28, 10.5, 11.0, 11.2], "r²SCAN+rVV10": [-0.27, 0.33, 10.0, 10.5, 10.8], "optB88-vdW": [-0.31, 0.3, 10.3, 10.7, 11.1], "RPBE": [-0.31, 0.31, 10.3, 10.7, 11.0], "bonds_at_the_saddle": "Si–H 2.06 Å", "log10_prefactor": 13.4}, {"step": "SiH3* → SiH2* + H*", "rev-vdW-DF2": [-0.17, 0.23, 10.7, 10.9, 11.1], "r²SCAN+rVV10": [-0.18, 0.24, 10.5, 10.8, 11.0], "optB88-vdW": [-0.1, 0.31, 9.8, 10.2, 10.5], "RPBE": [-0.03, 0.41, 8.7, 9.3, 9.7], "bonds_at_the_saddle": "Si–H 1.97 Å", "log10_prefactor": 12.9}, {"step": "SiH2* → SiH* + H*", "rev-vdW-DF2": [-0.46, 0.2, 11.2, 11.6, 11.8], "r²SCAN+rVV10": [-0.52, 0.22, 11.0, 11.4, 11.7], "optB88-vdW": [-0.5, 0.22, 11.1, 11.5, 11.7], "RPBE": [-0.5, 0.22, 11.0, 11.4, 11.7], "bonds_at_the_saddle": "Si–H 2.05 Å", "log10_prefactor": 13.3}, {"step": "SiH* → Si* + H*", "rev-vdW-DF2": [-0.17, 0.4, 9.0, 9.7, 10.2], "r²SCAN+rVV10": [-0.24, 0.42, 8.8, 9.5, 10.1], "optB88-vdW": [-0.21, 0.41, 8.9, 9.6, 10.1], "RPBE": [-0.25, 0.41, 8.9, 9.6, 10.2], "bonds_at_the_saddle": "Si–H 2.40 Å", "log10_prefactor": 13.2}, {"step": "2 H* → H2*", "times": "2", "values": "as above"}, {"step": "H2* → H2(g)", "times": "2", "values": "as above"}]}, {"dose": "H2", "sum": "Sc(CH3NCH2)(N(CH3)2)* + Si* → ScSi(s) + C2H2(g) + 2 HCN(g) + 7/2 H2(g)", "steps": [{"step": "Sc(CH3NCH2)(N(CH3)2)* → Sc(N(CH3)2)* + CH3NCH2*", "rev-vdW-DF2": [1.66, 2.06, -8.5, -4.7, -2.0], "r²SCAN+rVV10": [1.78, 2.24, -10.5, -6.3, -3.4], "optB88-vdW": [1.68, 2.04, -8.3, -4.6, -1.9], "RPBE": [1.43, 2.05, -8.5, -4.7, -2.0], "bonds_at_the_saddle": "Sc–N 3.92 Å", "log10_prefactor": 13.4}, {"step": "Sc(N(CH3)2)* → Sc(CH3NCH2)* + H*", "rev-vdW-DF2": [-0.46, 0.61, 7.7, 8.6, 9.2], "r²SCAN+rVV10": [-0.51, 0.68, 7.0, 8.0, 8.7], "optB88-vdW": [-0.48, 0.64, 7.4, 8.4, 9.0], "RPBE": [-0.33, 0.71, 6.7, 7.7, 8.5], "bonds_at_the_saddle": "C–H 1.63 Å", "log10_prefactor": 14.0}, {"step": "Sc(CH3NCH2)* → Sc* + CH3NCH2*", "rev-vdW-DF2": [1.58, 1.85, -5.8, -2.4, 0.0], "r²SCAN+rVV10": [1.81, 2.03, -7.6, -3.9, -1.3], "optB88-vdW": [1.57, 1.82, -5.4, -2.1, 0.2], "RPBE": [1.43, 1.75, -4.6, -1.4, 0.8], "bonds_at_the_saddle": "Sc–C 3.11 Å", "log10_prefactor": 13.9}, {"step": "CH3NCH2* → CH3NCH* + H*", "times": "2", "rev-vdW-DF2": [0.04, 0.72, 6.8, 8.0, 8.8], "r²SCAN+rVV10": [0.04, 0.8, 6.0, 7.3, 8.2], "optB88-vdW": [0.04, 0.72, 6.8, 7.9, 8.8], "RPBE": [0.3, 0.8, 6.0, 7.3, 8.2], "bonds_at_the_saddle": "C–H 1.79 Å", "log10_prefactor": 14.3}, {"step": "CH3NCH* → CH3NC* + H*", "times": "2", "rev-vdW-DF2": [-0.01, 0.8, 5.8, 7.1, 8.0], "r²SCAN+rVV10": [-0.01, 0.87, 5.0, 6.4, 7.4], "optB88-vdW": [-0.07, 0.78, 6.0, 7.2, 8.1], "RPBE": [-0.05, 0.82, 5.6, 6.9, 7.8], "bonds_at_the_saddle": "C–H 1.72 Å", "log10_prefactor": 14.1}, {"step": "CH3NC* → CH2NC* + H*", "times": "2", "rev-vdW-DF2": [0.35, 1.04, 3.4, 5.0, 6.2], "r²SCAN+rVV10": [0.38, 1.1, 2.7, 4.5, 5.7], "optB88-vdW": [0.31, 1.02, 3.5, 5.2, 6.3], "RPBE": [0.45, 1.16, 2.0, 3.9, 5.3], "bonds_at_the_saddle": "C–H 2.09 Å", "log10_prefactor": 14.1}, {"step": "CH2NC* → CHNC* + H*", "times": "2", "rev-vdW-DF2": [0.32, 1.09, 3.1, 4.8, 6.1], "r²SCAN+rVV10": [0.34, 1.16, 2.3, 4.2, 5.5], "optB88-vdW": [0.26, 1.13, 2.6, 4.4, 5.7], "RPBE": [0.24, 1.14, 2.5, 4.4, 5.7], "bonds_at_the_saddle": "C–H 1.70 Å", "log10_prefactor": 14.4}, {"step": "CHNC* → CN* + CH*", "times": "2", "rev-vdW-DF2": [-1.04, 0.87, 4.3, 5.8, 6.9], "r²SCAN+rVV10": [-1.24, 0.88, 4.2, 5.8, 6.9], "optB88-vdW": [-1.13, 0.85, 4.5, 6.0, 7.1], "RPBE": [-1.15, 0.86, 4.4, 5.9, 7.0], "bonds_at_the_saddle": "N–C 1.84 Å", "log10_prefactor": 13.5}, {"step": "CN* + H* → HCN*", "times": "2", "rev-vdW-DF2": [0.59, 1.15, 0.8, 2.9, 4.3], "r²SCAN+rVV10": [0.69, 1.25, -0.4, 1.9, 3.5], "optB88-vdW": [0.64, 1.23, -0.2, 2.1, 3.7], "RPBE": [0.65, 1.23, -0.1, 2.1, 3.7], "bonds_at_the_saddle": "C–H 1.42 Å", "log10_prefactor": 13.0}, {"step": "HCN* → HCN(g)", "times": "2", "rev-vdW-DF2": [1.78, 1.78, -2.2, 1.1, 3.3], "r²SCAN+rVV10": [1.89, 1.89, -3.3, 0.1, 2.5], "optB88-vdW": [1.86, 1.86, -3.0, 0.3, 2.7], "RPBE": [1.28, 1.28, 3.1, 5.4, 7.0], "log10_prefactor": 16.7}, {"step": "2 CH* → C2H2*", "rev-vdW-DF2": [-0.28, 1.08, 1.3, 3.4, 4.8], "r²SCAN+rVV10": [-0.15, 1.21, -0.1, 2.2, 3.8], "optB88-vdW": [-0.2, 1.11, 1.0, 3.1, 4.5], "RPBE": [-0.19, 1.17, 0.4, 2.6, 4.1], "bonds_at_the_saddle": "C–C 2.27 Å", "log10_prefactor": 12.9}, {"step": "C2H2* → C2H2(g)", "rev-vdW-DF2": [2.1, 2.1, -4.8, -1.0, 1.6], "r²SCAN+rVV10": [2.21, 2.21, -6.0, -2.0, 0.8], "optB88-vdW": [2.05, 2.05, -4.3, -0.6, 2.0], "RPBE": [1.4, 1.4, 2.6, 5.1, 6.9], "log10_prefactor": 17.4}, {"step": "2 H* → H2*", "times": "7/2", "values": "as above"}, {"step": "H2* → H2(g)", "times": "7/2", "values": "as above"}, {"step": "Sc* → Sc(s)", "reaction_energy_eV": {"rev-vdW-DF2": -1.38, "r²SCAN+rVV10": -1.45, "optB88-vdW": -1.35, "RPBE": -1.39}}, {"step": "Sc(s) + Si* → ScSi(s)", "reaction_energy_eV": {"rev-vdW-DF2": -1.31, "r²SCAN+rVV10": -1.31, "optB88-vdW": -1.24, "RPBE": -1.1}}]}]}, "competing_reactions": {"fastest_steps_of_each_reactant_and_ligand": {"Sc(N(CH3)2)3*": [{"step": "Sc(N(CH3)2)3* → Sc(CH3NCH2)(N(CH3)2)2* + H*", "values": "as above"}, {"step": "Sc(N(CH3)2)3* → Sc(N(CH3)2)2* + N(CH3)2*", "rev-vdW-DF2": [0.78, 0.94, 3.4, 5.1, 6.3], "r²SCAN+rVV10": [0.79, 1.04, 2.3, 4.2, 5.5], "optB88-vdW": [0.81, 0.96, 3.1, 4.9, 6.1], "RPBE": [0.58, 0.82, 4.6, 6.1, 7.1], "bonds_at_the_saddle": "Sc–N 4.00 Å", "log10_prefactor": 13.3}, {"step": "Sc(N(CH3)2)3* + H* → Sc(N(CH3)2)2* + HN(CH3)2*", "note": "Its top is the highest of several saddles.", "rev-vdW-DF2": [1.15, 1.74, -7.6, -4.0, -1.6], "r²SCAN+rVV10": [1.17, 1.77, -7.9, -4.3, -1.8], "optB88-vdW": [1.28, 1.85, -8.7, -4.9, -2.3], "RPBE": [0.9, 1.61, -6.1, -2.8, -0.5], "bonds_at_the_saddle": "Sc–N 3.33 Å, N–H 1.05 Å", "log10_prefactor": 11.3}, {"step": "Sc(N(CH3)2)3* → Sc(N(CH3)2)3(g)", "rev-vdW-DF2": [3.82, 3.82, -20.5, -13.5, -8.7], "r²SCAN+rVV10": [4.07, 4.07, -23.2, -15.7, -10.5], "optB88-vdW": [4.04, 4.04, -22.8, -15.4, -10.3], "RPBE": [1.7, 1.7, 2.1, 5.1, 7.2], "log10_prefactor": 20.1}], "SiH4*": [{"step": "SiH4* → SiH3* + H*", "values": "as above"}, {"step": "SiH4* → SiH4(g)", "rev-vdW-DF2": [1.08, 1.08, 4.1, 6.0, 7.4], "r²SCAN+rVV10": [1.17, 1.17, 3.1, 5.2, 6.7], "optB88-vdW": [1.11, 1.11, 3.8, 5.8, 7.2], "RPBE": [0.63, 0.63, 8.9, 10.0, 10.8], "log10_prefactor": 15.6}], "H2*": [{"step": "H2* → H2(g)", "values": "as above"}, {"step": "H2* → 2 H*", "rev-vdW-DF2": [-0.55, 0.59, 7.3, 8.2, 8.8], "r²SCAN+rVV10": [-0.62, 0.59, 7.3, 8.1, 8.7], "optB88-vdW": [-0.6, 0.59, 7.3, 8.1, 8.7], "RPBE": [-0.55, 0.64, 6.7, 7.7, 8.3], "bonds_at_the_saddle": "H–H 1.36 Å", "log10_prefactor": 13.3}], "N(CH3)2*": [{"step": "N(CH3)2* → CH3NCH2* + H*", "rev-vdW-DF2": [0.26, 0.97, 4.3, 5.8, 6.9], "r²SCAN+rVV10": [0.28, 1.07, 3.2, 4.9, 6.1], "optB88-vdW": [0.25, 1.0, 4.0, 5.5, 6.6], "RPBE": [0.3, 1.15, 2.3, 4.2, 5.5], "bonds_at_the_saddle": "C–H 1.92 Å", "log10_prefactor": 14.3}]}, "the_precursor_alone": {"about": "One dose and purge of the precursor on the clean face at 400 °C, in rev-vdW-DF2's simulation.", "gases_given_off_less_taken_up_per_nm2": {"H2(g)": 2.9, "CH3NCH2(g)": 1.9, "[Sc(N(CH3)2)3]2(g)": -0.75, "Sc(N(CH3)2)3(g)": -0.55, "HCN(g)": 0.22}, "left_on_each_nm2": {"Sc(CH3NCH2)(N(CH3)2)*": 1.9, "C*": 0.26, "CN*": 0.095, "C2*": 0.062}, "one_of_its_routes": "[Sc(N(CH3)2)3]2(g) → 2 Sc(CH3NCH2)(N(CH3)2)* + 2 CH3NCH2(g) + 2 H2(g)", "steps": [{"step": "[Sc(N(CH3)2)3]2(g) → 2 Sc(N(CH3)2)3*", "values": "as above"}, {"step": "Sc(N(CH3)2)3* → Sc(CH3NCH2)(N(CH3)2)2* + H*", "times": "2", "values": "as above"}, {"step": "Sc(CH3NCH2)(N(CH3)2)2* → Sc(N(CH3)2)2* + CH3NCH2*", "times": "2", "values": "as above"}, {"step": "Sc(N(CH3)2)2* → Sc(CH3NCH2)(N(CH3)2)* + H*", "times": "2", "values": "as above"}, {"step": "CH3NCH2* → CH3NCH2(g)", "times": "2", "values": "as above"}, {"step": "2 H* → H2*", "times": "2", "values": "as above"}, {"step": "H2* → H2(g)", "times": "2", "values": "as above"}]}, "by_thermodynamics": {"about": "Each reactant's most favourable overall reaction by itself or with the film, whatever its rate, among the calculated solids and this network's gases, by rev-vdW-DF2's free energy at 300 °C.", "Sc(N(CH3)2)3": {"reaction": "12 ScSi(s) + [Sc(N(CH3)2)3]2(g) → 8 ScH2(s) + 6 ScN(s) + 12 SiC(s) + 10 H2(g)", "electronic energy, and free energy at 200, 300 and 400 °C with each gas at 1 bar, in eV": {"rev-vdW-DF2": [-18.62, -25.18, -25.76, -26.37], "r²SCAN+rVV10": [-20.47, -27.03, -27.61, -28.22], "optB88-vdW": [-20.53, -27.1, -27.67, -28.29], "RPBE": [-9.55, -16.12, -16.69, -17.31]}, "agreement": "The functionals agree on the sign at 300 °C, where they differ by up to 10.98 eV, or 45% of its mean size."}, "SiH4": {"reaction": "SiH4(g) → Si(s) + 2 H2(g)", "electronic energy, and free energy at 200, 300 and 400 °C with each gas at 1 bar, in eV": {"rev-vdW-DF2": [-0.24, -0.74, -0.84, -0.94], "r²SCAN+rVV10": [-0.18, -0.69, -0.78, -0.88], "optB88-vdW": [-0.2, -0.7, -0.8, -0.9], "RPBE": [0.0, -0.51, -0.6, -0.7]}, "agreement": "The functionals agree on the sign at 300 °C, where they differ by up to 0.24 eV, or 32% of its mean size."}, "H2": "none"}, "decomposition_in_the_gas": {"method": "Single points in Gaussian bases in our DFT code, on PBE0-D3(BJ) structures, for the single steps that a search with the learned potential OrbMol-v2 found likeliest. Saddles have transition-state theory's rates, and bonds that break without one a ceiling, from rejoining at every collision. The rates are for 10 Pa of the vapour in 100 Pa of N2, and are forward ones alone, so less is lost where the products rejoin. Surfaces, chains and routes of several steps aren't counted, and can be far faster. Against 5 measured rates of silanes' and aluminium alkyls' eliminations at high pressure, the rates were off by a mean factor of 18.1 in ωB97M-V, 19.8 in PBE0-D3(BJ) and 86.0 in r²SCAN-D4. As free-energy barriers, in ωB97M-V, 8 differences between them of over 0.2 eV (0.68 on average) were 29% off, and 100% had the right sign. So ωB97M-V missed our pass mark (tenfold, with differences under 50% off and 85% right in sign). No transition metal's rate was checked, nor the slowing at low pressure. These rates aren't in the simulation.", "Sc(N(CH3)2)3": {"fastest_at_400_°C": "Sc(N(CH3)2)3 → ScH(N(CH3)2)2 + CH3NCH2", "doubts": ["These are the rates of the route through single Sc(N(CH3)2)3 alone, and neither the vapour's rate nor a ceiling on it: at 300 °C it's mostly oligomers, which may decompose far faster by themselves."], "log10 of the calculated channels' forward rate per second at 200, 300 and 400 °C": {"ωB97M-V": [-8.9, -2.8, 1.4], "PBE0-D3(BJ)": [-10.2, -3.9, 0.6], "r²SCAN-D4": [-9.3, -3.1, 1.2], "ωB97M(2)": [-10.0, -3.7, 0.7], "CCSD(T)": [-9.9, -3.6, 0.8]}, "notes_on_the_results": {"doubts": ["The splitting of Sc2(N(CH3)2)6 isn't counted as decomposition. In ωB97M-V, under 0.1% of the formula units in 10 Pa are single Sc(N(CH3)2)3 at 100 °C, and under 0.1% at 400 °C. The total lacks their reactions with each other, and the oligomers' own channels."]}}, "SiH4": {"fastest_at_400_°C": "SiH4 → SiH2 + H2", "doubts": ["This molecule is one of the check's. At 837 °C and high pressure, ωB97M-V's rate for single molecules is 7.4 times too slow."], "log10 of the calculated channels' forward rate per second at 200, 300 and 400 °C": {"ωB97M-V": [-13.9, -9.4, -6.3], "PBE0-D3(BJ)": [-14.8, -10.2, -6.9], "r²SCAN-D4": [-15.2, -10.5, -7.2], "ωB97M(2)": [-14.9, -10.2, -7.0], "CCSD(T)": [-14.4, -9.8, -6.7]}}, "H2": {"fastest_at_400_°C": "H2 → 2 H", "log10 of a ceiling on the calculated channels' forward rate per second at 200, 300 and 400 °C": {"ωB97M-V": [-39.8, -31.6, -25.8], "PBE0-D3(BJ)": [-38.0, -30.1, -24.5], "r²SCAN-D4": [-39.4, -31.3, -25.6], "ωB97M(2)": [-39.8, -31.6, -25.8], "CCSD(T)": [-40.2, -31.9, -26.1]}}}}, "simulated_growth": {"about": "Simulated every 25 °C. Growth is the metal's atoms a nm² in the last cycle, and counts from 0.15. It's unlimited, as in chemical vapour deposition, if it's over 30 or if a dose of the precursor by itself still deposits over a quarter as much after 200 to 1,900 s of it, on the shared steps, which lack any traps or routes that this cycle's add. That deposit may then still be changing, by tenfold or more. What one reactant deposits otherwise is named at about that share, and etching is a net loss of the metal. Such rates assume an endless supply of gas. Self-limited growth needn't be saturated, since the cycle may clear the residues that stop a reactant by itself. A window is where growth is self-limited, the metal's share of the deposit is within 9 at.% of the film's, the precursor doesn't go on depositing with its residues, and no foreign solid is named. One is named only if it's favoured at the end of every dose (in unlimited growth, of the precursor's), among the elements and the incomplete set of compounds, nearly all binary, that were calculated. The face also has to hold over one atom a nm² of each of its foreign elements, even if only in whole ligands, so a solid may be favoured within a window too. Of several, the one that gains most for each of its atoms is named, though another may be more stable. Wherever growth passed those tests as self-limited, up to five cycles were also run with the precursor's dose 100 times as long, and likewise with that of any co-reactant with Al or Zn. The precursor's part of a deposit is its metal, and that co-reactant's is all the rest. Unless that part was then under 4.5 atoms a nm², or under 7.5 times the usual growth, whole runs followed with the dose 10 and 100 times as long, and one that swings gives its mean. A rise from one length to the next is steep if each usual dose's length adds over 0.15 atoms a nm², and over a quarter of the usual growth. Growth doesn't count as self-limited where that part passes 45 atoms a nm² (80 for the precursor on a metal, with a co-reactant of Si or B, or with one of Al or Zn where the precursor alone deposits under 0.15) with or after a steep rise, even if it then levels off. Where the hundredfold dose gave under 45, but over 13.5 and over 22.5 times the usual growth, a dose 1,000 times as long was run too, which counts only if its own rise is steep. All those runs start from the clean face, which a longer dose can poison sooner, so a rise can be missed. The amounts are given up to 400 °C, and not for the further runs. All four functionals put every checked deposition from a halide, a carbonyl or RuO4 too far uphill, by about half of its enthalpy's mean size, so a lack of growth, or etching, may be false even where they agree.", "doubt": "Any metal from the precursor by itself grows at this compound face's rates, though it would soon cover the face, so such growth may be false. The precursor's carbon has no sink in the model's main runs, so any that stays shuts the face, and limits the growth by assumption. A lack of deposition by the precursor alone, or a window's upper end, is therefore no sign that it's stable. In the other limit, if its carbon can also become graphite with no barrier, which may be too easy, the precursor alone first goes on depositing at 425 °C in rev-vdW-DF2. Only bare C atoms and chains become graphite, so any other fragments can jam the face, and delay that by over 100 K. Near or below the simulated amounts of N*, DFT's layers rebuild the face or react, so their saturation is unsure, and a real face may go on reacting.", "rev-vdW-DF2": {"outcomes": {"50 to 375 °C": "no growth of ScSi, with solid SiC favoured", "400 °C": "self-limited growth, with solid SiC favoured", "425 °C": "self-limited growth, with solid SiC favoured; the precursor by itself deposits more if its residues can form Sc2C3", "450 to 475 °C": "growth, with solid SiC favoured; the deposit rises steeply with a longer dose of Sc(N(CH3)2)3, to several layers; the precursor by itself deposits more if its residues can form Sc2C3", "500 °C": "unlimited growth, with solid SiC favoured; the precursor by itself deposits more if its residues can form Sc2C3", "525 °C": "unlimited growth, with solid C favoured; the precursor by itself deposits more if its residues can form ScN", "550 °C": "unlimited growth, with solid C favoured; the precursor by itself deposits more if its residues can form Sc4C3", "575 to 600 °C": "unlimited growth, with solid ScN favoured; a dose converts or removes nearly all of the main solid within reach, so the amounts may depend on that assumed depth; the precursor by itself deposits more if its residues can form Sc2C", "625 to 650 °C": "unlimited growth, with solid ScN favoured; the precursor by itself deposits more if its residues can form Sc2C"}, "°C": [100, 150, 200, 250, 300, 350, 400], "Sc in a cycle": [0, 0, 0, 0, 0.0058, 0.055, 0.3], "Si in a cycle": [0, 0, 0, 0, 0.0058, 0.055, 0.3], "Sc from the precursor alone, with no sink for its carbon": [0, 0, 0, 0, 0, 0.0077, 0.043], "the same if its residues can form solids": [0, 0, 0, 0, 0, 0.0078, 0.1], "Sc from the precursor alone, if its residues can form solids, and its carbon graphite, with no barrier": [0, 0, 0, 0, 0, 0.0078, 0.13], "still_changing_in_the_last_cycle": "350 to 375 °C", "earlier_cycles_that_did_grow_where_the_last_doesn't,_if_ten_or_more": {"375 °C": 53}, "C left in broken ligands by its first dose": [3.0, 3.0, 3.0, 3.0, 3.4, 4.5, 4.3], "at_375_°C_where_the_cycles_give_no_growth": {"left_on_each_nm2": {"Si*": 19, "N*": 8.1, "Sc(CH3NCH2)(N(CH3)2)*": 0.78, "CN*": 0.098}}}, "r²SCAN+rVV10": {"outcomes": {"50 °C": "no growth of ScSi", "75 to 450 °C": "no growth of ScSi, with solid SiC favoured", "475 °C": "self-limited growth, with solid Si3N4 favoured", "500 °C": "self-limited growth, with solid Si3N4 favoured; the precursor by itself deposits more if its residues can form Sc2C3", "525 °C": "growth, with solid Si3N4 favoured; the deposit rises steeply with a longer dose of Sc(N(CH3)2)3, to several layers; the precursor by itself deposits more if its residues can form Sc2C3", "550 to 575 °C": "growth, with solid SiC favoured; the deposit rises steeply with a longer dose of Sc(N(CH3)2)3, to several layers; the precursor by itself deposits more if its residues can form Sc2C3", "600 °C": "growth, with solid SiC favoured; the deposit rises steeply with a longer dose of Sc(N(CH3)2)3, to several layers; the precursor by itself deposits more if its residues can form ScN", "625 °C": "unlimited growth, with solid C favoured; the precursor by itself deposits more if its residues can form Sc4C3", "650 °C": "unlimited growth, with solid ScN favoured; the precursor by itself deposits more if its residues can form Sc2C"}, "°C": [100, 150, 200, 250, 300, 350, 400], "Sc in a cycle": [0, 0, 0, 0, 0, 0.0066, 0.048], "Si in a cycle": [0, 0, 0, 0, 0, 0.0066, 0.048], "Sc from the precursor alone, with no sink for its carbon": [0, 0, 0, 0, 0, 0, 0.0054], "Sc from the precursor alone, if its residues can form solids, and its carbon graphite, with no barrier": [0, 0, 0, 0, 0, 0, 0.0055], "still_changing_in_the_last_cycle": "400 °C", "C left in broken ligands by its first dose": [3.0, 3.0, 3.0, 3.0, 3.1, 3.8, 4.3], "at_400_°C_where_the_cycles_give_no_growth": {"left_on_each_nm2": {"Si*": 19, "N*": 4.8, "Sc(CH3NCH2)(N(CH3)2)*": 1.3}}}, "optB88-vdW": {"outcomes": {"50 to 375 °C": "no growth of ScSi, with solid SiC favoured", "400 °C": "no growth of ScSi, with solid Si3N4 favoured", "425 to 450 °C": "unlimited growth, with solid SiC favoured", "475 to 500 °C": "unlimited growth, with solid SiC favoured; the precursor by itself deposits more if its residues can form Sc2C3", "525 °C": "unlimited growth, with solid C favoured; the precursor by itself deposits more if its residues can form ScN", "550 °C": "unlimited growth, with solid C favoured; the precursor by itself deposits more if its residues can form Sc4C3", "575 to 625 °C": "unlimited growth, with solid ScN favoured; a dose converts or removes nearly all of the main solid within reach, so the amounts may depend on that assumed depth; the precursor by itself deposits more if its residues can form Sc4C3", "650 °C": "unlimited growth, with solid ScN favoured; the precursor by itself deposits more if its residues can form Sc4C3"}, "°C": [100, 150, 200, 250, 300, 350, 400], "Sc in a cycle": [0, 0, 0, 0, 0, 0.056, 0.14], "Si in a cycle": [0, 0, 0, 0, 0, 0.056, 0.14], "Sc from the precursor alone, with no sink for its carbon": [0, 0, 0, 0, 0, 0.011, 0.11], "Sc from the precursor alone, if its residues can form solids, and its carbon graphite, with no barrier": [0, 0, 0, 0, 0, 0.011, 0.18], "still_changing_in_the_last_cycle": "350 to 400 °C", "earlier_cycles_that_did_grow_where_the_last_doesn't,_if_ten_or_more": {"375 °C": 44, "400 °C": 76}, "C left in broken ligands by its first dose": [3.0, 3.0, 3.0, 3.0, 3.2, 4.5, 4.5], "at_400_°C_where_the_cycles_give_no_growth": {"left_on_each_nm2": {"Si*": 18, "N*": 12, "Sc(CH3NCH2)(N(CH3)2)*": 0.17, "CN*": 0.13}, "most_limiting_step": "None was confirmed. Making Sc(CH3NCH2)(N(CH3)2)* → Sc(N(CH3)2)* + CH3NCH2* ten times faster both ways raises the growth a few cycles later from 0.14 to 0.22, the most of 38 tried that pile up no residue, but that gain fades. Over the last 20 of 200 more cycles the mean growth is 0.14 with that haste, and 0.13 without. No other step was followed so long."}}, "RPBE": {"outcomes": {"50 to 75 °C": "no growth of ScSi", "100 to 350 °C": "no growth of ScSi, with solid SiC favoured", "375 to 400 °C": "self-limited growth, with solid SiC favoured", "425 to 525 °C": "unlimited growth, with solid C favoured", "550 to 575 °C": "unlimited growth, with solid ScN favoured", "600 to 625 °C": "unlimited growth, with solid ScN favoured; the precursor by itself deposits more if its residues can form Sc2C", "650 °C": "unlimited growth, with solid Sc4C3 favoured; the precursor by itself deposits more if its residues can form Sc2C"}, "°C": [100, 150, 200, 250, 300, 350, 400], "Sc in a cycle": [0, 0, 0, 0, 0, 0.072, 0.78], "Si in a cycle": [0, 0, 0, 0, 0, 0.072, 0.78], "Sc from the precursor alone, with no sink for its carbon": [0, 0, 0, 0, 0, 0.0083, 0.14], "Sc from the precursor alone, if its residues can form solids, and its carbon graphite, with no barrier": [0, 0, 0, 0, 0, 0.0083, 0.14], "C left in broken ligands by its first dose": [3.0, 3.0, 3.1, 3.4, 4.1, 4.1, 3.9], "at_350_°C_where_the_cycles_give_no_growth": {"left_on_each_nm2": {"Si*": 15, "Sc(CH3NCH2)(N(CH3)2)*": 2.0}, "most_limiting_step": "Sc(CH3NCH2)(N(CH3)2)* → Sc(N(CH3)2)* + CH3NCH2*, in the dose and purge of SiH4. Its barrier on the bare face is 2.05 eV. Made ten times faster both ways, it raises the growth a few cycles later from 0.072 to 0.42, the most of 18 tried that pile up no residue. Over the last 20 of 200 more cycles the mean growth is 0.42 with that haste, and 0.072 without."}}, "rev-vdW-DF2, if every adsorbate crowds every other": {"50 °C": "no growth of ScSi", "75 to 100 °C": "no growth of ScSi, with solid SiC favoured", "125 to 275 °C": "no growth of ScSi", "300 to 325 °C": "no growth of ScSi, with solid SiC favoured", "350 to 400 °C": "no growth of ScSi", "425 to 475 °C": "no growth of ScSi; the precursor by itself deposits more if its residues can form Sc2C3", "500 °C": "no growth of ScSi; the precursor by itself deposits more if its residues can form ScN", "525 °C": "no growth of ScSi; the precursor by itself deposits more if its residues can form Sc4C3", "550 to 650 °C": "no growth of ScSi"}}, "one_simulated_cycle": {"about": "Cycle 100 of rev-vdW-DF2's simulation at 400 °C, on each nm². Only the largest amounts are given.", "doses": [{"dose": "Sc(N(CH3)2)3", "gases_given_off_less_taken_up": {"H2(g)": 0.35, "CH3NCH2(g)": 0.32, "HCN(g)": 0.26, "Sc(N(CH3)2)3(g)": -0.17, "[Sc(N(CH3)2)3]2(g)": -0.062, "N2(g)": 0.018}, "left_after_its_purge": {"Si*": 19, "N*": 9.1, "Sc(CH3NCH2)(N(CH3)2)*": 0.7, "C2*": 0.11, "C*": 0.081, "CN*": 0.053}, "change_in_solids": {"ScSi(s)": 0.044}}, {"dose": "SiH4", "gases_given_off_less_taken_up": {"H2(g)": 1.0, "SiH4(g)": -0.3, "HCN(g)": 0.091, "N2(g)": 0.03, "CH3NCH2(g)": 0.022}, "left_after_its_purge": {"Si*": 19, "N*": 9.0, "Sc(CH3NCH2)(N(CH3)2)*": 0.6, "CN*": 0.17, "C2*": 0.14, "C*": 0.14}, "change_in_solids": {"ScSi(s)": 0.092}}, {"dose": "H2", "gases_given_off_less_taken_up": {"H2(g)": 0.38, "C2H2(g)": 0.27, "HCN(g)": 0.073, "CH4(g)": 0.072, "C2H4(g)": 0.028, "N2(g)": 0.011}, "left_after_its_purge": {"Si*": 19, "N*": 9.1, "Sc(CH3NCH2)(N(CH3)2)*": 0.45, "CN*": 0.25, "C2*": 0.1}, "change_in_solids": {"ScSi(s)": 0.16}}]}, "simulated_window_up_to_400_°C": {"rev-vdW-DF2": "none", "r²SCAN+rVV10": "none", "optB88-vdW": "none", "RPBE": "none", "agreement": "No functional has one.", "rev-vdW-DF2, if every adsorbate crowds every other": "none", "self-limited growth, without the window's other conditions": {"rev-vdW-DF2": "400 °C", "r²SCAN+rVV10": "none", "optB88-vdW": "none", "RPBE": "375 to 400 °C"}}}